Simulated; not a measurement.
{"formula": "Sr2GaAlS5", "space_group": "Cmc2_1", "property": "Bader charges", "method": {"name": "r²SCAN, with Bader's analysis of the density", "program": "our DFT code", "known_error": "In our tests on over 100 crystals, our DFT code's and VASP's mean charges of an element differed by 0.01 e in the median, and by about 0.3 e at most, in perchlorates, where our DFT code's match a calculation with all the electrons."}, "notes": ["Sites are numbered by element in the order of the structure's list, and are given only where an element's atoms differ by 0.05 e or more.", "A Bader charge is not an oxidation state: in a salt it's usually smaller, and in an alloy it also counts how the atoms share the space.", "Our own script averages the atoms' charges, and gives any maximum of the density on a bond between two like atoms of a non-metal or metalloid to those atoms.", "The remaining notes are on the crystal's structure and ground state.", "The gap in r²SCAN is typically 20 to 30% too narrow, by our tests."], "values": {"mean_charges_e": {"Sr": 1.54, "Ga": 1.31, "Al": 2.31, "S": -1.34}, "charges_of_unlike_sites_e": {"S1": -1.05, "S2": -1.54, "S3": -1.38, "S4": -1.52, "S5": -1.22}, "mean_basin_volumes_Å3": {"Sr": 18.4, "Ga": 12.0, "Al": 5.5, "S": 29.1}}, "structure": {"cell": {"a": 3.729, "b": 17.856, "c": 12.011}, "sites": [["Sr", "4a", 0, 0.1155, 0], ["Sr", "4a", 0, 0.1249, 0.3768], ["Ga", "4a", 0, 0.4378, 0.232], ["Al", "4a", 0, 0.2247, 0.6558], ["S", "4a", 0, 0.045, 0.6249], ["S", "4a", 0, 0.2848, 0.0244], ["S", "4a", 0, 0.3125, 0.2875], ["S", "4a", 0, 0.3494, 0.6849], ["S", "4a", 0, 0.4955, 0.3961]], "relaxed_in": "r²SCAN", "starting_structure": "a calculated one from the Alexandria database"}, "ground_state": {"method": "r²SCAN", "program": "our DFT code", "energy_above_hull_meV_per_atom": 82, "magnetic_order": "none"}, "run_times": {"this_property": ["Our DFT code, r²SCAN single point with Bader charges (18 atoms, 120 k-points): 38 s on 4 vCPUs (AMD EPYC)."]}}